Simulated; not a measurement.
{"formula": "Ta3VRu", "space_group": "C2/m", "property": "magnetic ground state among collinear orders", "method": {"name": "r²SCAN", "program": "dft", "known_error": "On metals of V to Ni other than oxides and halides in our tests, it told rightly whether a magnet has a net moment or is an antiferromagnet in 82 of 96, made strong magnets' net moments 14% too large on average, and gave moments to 13 of 22 that have no magnetic order. Its competing phases and elements may have used any of our builds. Put on one zero, their energies agreed within 0.13 meV per atom in nine of ten, but about one magnetic run in fifty ended in another state."}, "notes": ["The moments are spins alone, and a site's is that within a sphere whose radius is about 0.4 of its atom's shortest bond.", "The values with spin–orbit coupling rest on a further run, with no atom moved and the spins started along c. All the others leave it out.", "Plain r²SCAN's moments in the antiferromagnetic metals that we tested were about right where the measured ones are large, but 1 to 2 μB too high where those are about 2 μB or less. Plain r²SCAN also gives moments, small or large, to many metals that have no magnetic order."], "structure": {"cell": {"a": 10.153, "b": 3.15, "c": 10.089, "beta": 90.7}, "sites": [["Ta", "4i", 0.1426, 0, 0.4546], ["Ta", "4i", 0.251, 0, 0.7495], ["Ta", "4i", 0.3561, 0, 0.0483], ["V", "4i", 0.45, 0, 0.3463], ["Ru", "4i", 0.0501, 0, 0.1514]], "relaxed_in": "r²SCAN", "starting_structure": "a calculated one from the Alexandria database"}, "values": {"magnetic_order": "antiferromagnetic", "kind_of_order_is_decided_in_this_method": false, "net_moment_μB_per_formula_unit": 0.0, "site_moments_μB": {"V": [0.19, -0.19]}, "with_spin_orbit": {"sizes_of_spin_moments_μB": {"V": 0.2}}, "without_it_on_the_same_k_points": {"sizes_of_spin_moments_μB": {"V": 0.2}}}, "ground_state": {"method": "r²SCAN", "program": "dft", "energy_above_hull_meV_per_atom": 70}, "notes_on_the_results": {"notes": ["The magnetic order is undecided, since the lowest states are too close to rank with confidence. The values are for one of them. Spins are parallel out to 3.15 Å, and opposed in all of the V–V pairs at 3.25 Å and in all at 4.53 Å. The spins form alternating (001) layers, 3.1 to 7.0 Å apart. Only some starts reach its moments, and DFT often gives such a metal moments that the real one lacks, so this one's may not be real.", "This is the lowest state found from 14 collinear starts. With the full k-points, and relaxed only where that promised a gain, this state lies 0.3 meV per V below the state without moments. Relaxing this order promised next to no gain, so its structure is the one to which the parallel start relaxed."]}}